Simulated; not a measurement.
{"formula": "Ca3ZrSi2O9", "space_group": "P2_1/c", "property": "relaxed structure and ground state", "method": {"name": "PBE0", "program": "dft", "in_general": "The crystal is relaxed with density functional theory in a plane-wave PAW code, using PBE0, a hybrid functional with a quarter of exact exchange, with spin. DFT starts from a learned potential's guess (PET-MAD or PET-OMat) where that lies near the starting structure, and from the starting structure too where the guess goes far. A few collinear magnetic orders are tried wherever a moment survives, and the relaxation keeps the starting symmetry unless such an order lowers it. All this is at 0 K, for perfectly ordered crystals, without zero-point energy, spin–orbit coupling, a Hubbard U or long-range dispersion forces. Here r²SCAN relaxes each crystal first and searches its magnetic orders. PBE0 then relaxes it again on a coarser k-mesh, and its energy is corrected to the usual mesh by the change that r²SCAN shows between the two. In HSE06, where we tested it, that leaves an error of about 2 meV per atom in an insulator, and up to 20 in a metal. Where both functionals give a crystal no moments and a gap of over 0.15 eV, and r²SCAN shows that the coarser mesh displaces its structure, that is corrected in the same way."}, "values": {"volume_Å3_per_atom": 13.08, "density_g_per_cm3": 3.48, "formation_energy_eV_per_atom": -3.266, "band_gap_eV": 7.13, "least_direct_gap_eV": 7.3, "magnetic_order": "none"}, "structure": {"cell": {"a": 7.376, "b": 10.201, "c": 10.433, "beta": 91.16}, "sites": [["Ca", "4e", 0.1185, 0.1733, 0.0884], ["Ca", "4e", 0.3644, 0.0784, 0.3869], ["Ca", "4e", 0.3724, 0.6959, 0.4011], ["Zr", "4e", 0.123, 0.5628, 0.1154], ["Si", "4e", 0.1674, 0.624, 0.6827], ["Si", "4e", 0.4021, 0.1357, 0.8092], ["O", "4e", 0.0849, 0.0035, 0.2526], ["O", "4e", 0.0941, 0.1102, 0.5103], ["O", "4e", 0.1076, 0.7355, 0.2423], ["O", "4e", 0.1413, 0.62, 0.5306], ["O", "4e", 0.3055, 0.4986, 0.263], ["O", "4e", 0.3411, 0.6074, 0.0164], ["O", "4e", 0.357, 0.2347, 0.2249], ["O", "4e", 0.3794, 0.1686, 0.9582], ["O", "4e", 0.3832, 0.6059, 0.7257]], "relaxed_in": "PBE0", "starting_structure": "a measured one from the Crystallography Open Database", "before_relaxation": {"space_group": "P2_1/c", "cell": {"a": 7.36, "b": 10.177, "c": 10.451, "beta": 90.87}, "sites": [["Ca", "4e", 0.1198, 0.1744, 0.0884], ["Ca", "4e", 0.3699, 0.0807, 0.3845], ["Ca", "4e", 0.3753, 0.693, 0.4006], ["Zr", "4e", 0.1245, 0.5629, 0.1148], ["Si", "4e", 0.166, 0.624, 0.6811], ["Si", "4e", 0.4, 0.135, 0.8074], ["O", "4e", 0.0825, 0.0033, 0.2541], ["O", "4e", 0.0976, 0.1113, 0.5056], ["O", "4e", 0.1069, 0.7366, 0.2432], ["O", "4e", 0.1391, 0.6206, 0.531], ["O", "4e", 0.3119, 0.501, 0.2603], ["O", "4e", 0.3404, 0.609, 0.0117], ["O", "4e", 0.3557, 0.2356, 0.2253], ["O", "4e", 0.3791, 0.1636, 0.9566], ["O", "4e", 0.3824, 0.6058, 0.7243]]}}, "measured": ["Measured at an unlisted temperature: a = 7.360 Å, b = 10.177 Å, c = 10.451 Å and β = 90.87° (Journal of Solid State Chemistry, 1995; COD 9012205). The relaxed volume is 0.3% larger. In the measured cell, the relaxed fractional coordinates put every atom within 0.06 Å of its measured place."], "notes_on_the_results": {"notes": ["Relaxed Ca₃ZrSi₂O₉: space group P2_1/c, 60 atoms in the primitive cell, 13.08 Å³ per atom, 3.48 g/cm³", "Neighbours: Ca1 has 7 O (6 at 2.33 to 2.54 and 1 at 3.06 Å). Ca2 has 8 O (7 at 2.32 to 2.69 and 1 at 3.03 Å) and 1 Si at 3.04 Å. Ca3 has 7 O at 2.33 to 2.73 Å. Zr has 6 O at 1.98 to 2.21 Å [ZrO₆ octahedron, uneven bonds, angles 78 to 104°]. Si1 and Si2 have 4 O at 1.60 to 1.66 Å [SiO₄ tetrahedron, angles 99 to 117°]. O1 and O3 have 1 Si at 1.62 to 1.63 Å, 1 Zr at 2.17 to 2.21 Å (Si–O–Zr 117 to 142°) and 2 Ca at 2.45 to 2.58 Å. O2 has 2 Zr at 2.09 and 2.10 Å (102° apart) and 2 Ca at 2.36 and 2.42 Å. O4 has 1 Si at 1.60 Å and 3 Ca (2 at 2.33 and 1 at 3.06 Å). O5 has 1 Si at 1.61 Å, 1 Zr at 2.13 Å (Si–O–Zr 138°) and 2 Ca at 2.52 and 3.03 Å. O6 has 1 Zr at 1.98 Å and 3 Ca (1 at 2.34, 1 at 2.35 and 1 at 2.39 Å). O7 has 1 Si at 1.62 Å and 3 Ca (1 at 2.32, 1 at 2.33 and 1 at 2.44 Å). O8 has 1 Si at 1.60 Å and 3 Ca (1 at 2.34, 1 at 2.38 and 1 at 2.69 Å). O9 has 2 Si at 1.66 Å (147° apart) and 2 Ca at 2.53 and 2.73 Å. The shortest Si–Si distance is 3.18 Å, Zr–Zr 3.25 Å, Zr–Si 3.29 Å, Ca–Zr 3.33 Å and Ca–Ca 3.45 Å.", "Formation energy: −3.266 eV per atom, from fcc Ca (space group Fm-3m), hcp Zr (space group P6_3/mmc), Si (space group Fd-3m) and O₂ molecules.", "Magnetism: no moments.", "r²SCAN had relaxed the crystal to 13.04 Å³ per atom.", "Band gap (PBE0): 7.13 eV, indirect, from a point near k = (0.5, 0.23, 0) to Γ. The least direct gap is 7.30 eV, at Γ. On this structure r²SCAN's gap is 5.26 eV, and its least direct gap is 5.35 eV. Here k is in the reciprocal axes of the conventional cell."]}, "run_times": {"this_calculation": ["The learned potential PET-MAD, first guess at the structure, which DFT may not use (60 atoms): 19 s on 4 vCPUs (AMD EPYC).", "r²SCAN single point, 3 runs (60 atoms): from 29 s (12 k-points, spin-polarised) to 46 s (54 k-points) on 16 vCPUs, summing to 1.7 min.", "r²SCAN single point (60 atoms, 6 k-points): 15 s on 4 vCPUs (AMD EPYC).", "r²SCAN relaxation (60 atoms, 12 k-points, 6 steps): 25 s on 16 vCPUs (AMD EPYC).", "PBE0 relaxation (60 atoms, 6 k-points, 6 steps): 2.2 min on 16 vCPUs (AMD EPYC).", "r²SCAN single point with band energies, 2 runs (60 atoms, 12 k-points): 31 s (bands at 15 k-points) and 58 s (bands at 60 k-points) on 16 vCPUs (Intel Xeon).", "PBE0 single point with band energies (60 atoms, 12 k-points, bands at 3 k-points): 47 s on 32 vCPUs (AMD EPYC).", "Together these used 2.0 vCPU-hours."]}}